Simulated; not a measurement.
{"step": "SiH2Cl2* → SiH2Cl* + Cl*", "covered_by": "acac*, 3 in the cell, or 1.9 a nm²", "abbreviations": {"acac": "acetylacetonate, C5H7O2"}, "face": "NiSi(111)", "about": "Part of a network of reactions for the thermal atomic layer deposition of NiSi on itself. The slab was cut from the crystal at rev-vdW-DF2's lattice (a = 5.156, b = 3.364, c = 5.600 Å), and is 8.2 Å thick, with its lowest 57% of atoms held and Ni and Si outermost. In rev-vdW-DF2 it had the lowest surface energy, by only 1 to 3%, of 39 endings of 9 low-index faces that aren't polar, each in its smallest cell, at chemical potentials midway between those of the film's equilibria with its two neighbouring solids. In rev-vdW-DF2's tests of this slab with Cl, CO and an adatom, a finer k-mesh than the energies' moved an energy of adsorption by up to 0.01 eV (0.8%), a wider cell (where the site was the same) by 0.009 eV (0.7%), and more held layers by 0.03 eV (2.3%), where the percentages are of those energies' mean size.", "method": "Plane-wave PAW DFT in our DFT code. rev-vdW-DF2 made the structures and vibrations, from starts that learned potentials proposed, and r²SCAN+rVV10, optB88-vdW and RPBE are single points on those structures. optB88-vdW is close kin to rev-vdW-DF2, so their agreement shows little. RPBE has no dispersion, so it binds large fragments too weakly, to the slab and to each other. A star marks what is adsorbed. Energies are electronic, with no zero-point energy unless they say so. PET-MAD ran with D3 dispersion. The slab is Ni56Si64, with its lowest 68 atoms held, in a cell of 1.54 nm² by 25 Å, with a dipole correction. Its k-mesh is 2×2 shifted for structures and 3×3 shifted for energies, which are extrapolated from a Gaussian smearing of 0.2 eV. Each energy had a search for lower electronic states. rev-vdW-DF2's also tested for a magnet, and the other methods have spin only where it found one. In a bond or a structure the slab's atoms are marked (s) and the layer's (l), and z is from the slab's highest atom under the layer alone. Atoms count as bonded within 1.22 times the sum of their covalent radii plus 0.1 Å, and hollows of different stacking aren't told apart. Wavenumbers are with the slab held still, so by the reduced mass the stretch of a bond to one of its atoms is too low, by up to about half where that atom is much the lighter. The layer is held still too, so the stretch of a heavy atom's bond to one of its light atoms can be several times too low. The layer's copies are spectators, and whatever the equation names is added to them. Every structure has that same count, which stay whole on the slab but are arranged anew, and its energy is taken against the layer alone, as its own search arranged it, which needn't be the lowest way. What is added can squeeze the spectators into the rest of a small cell, which can cost more than on a wide face at this coverage. Only a metal atom that is added, bare or in a complex, may bond to spectators, and not if one of its ligands is their like. Any other bond to one counts as another species, and so as another step. Whether such a layer would form, or last at a process's temperature, isn't tested here. Each reactant and product is at its lowest found, in a cell of its own with the whole layer. But SiH2Cl2* was sought by landing the free molecule, so a lower form may lie behind a barrier. A path may pass through such a form, and the values still count from the given one.", "the_layer_alone_in_rev-vdW-DF2": {"copies_by_their_bonds": {"C to 1 Ni; C to 1 Si; O to 1 Si (×2)": 2, "C to 1 Si (×2); O to 1 Ni; O to 1 Si": 1}}, "search": "The learned potential PET-MAD began 18 scans and 40 guesses with the bonds half made, tried tops in 64 further arrangements of the spectators, and refined the lowest. DFT tried 2 of its lowest paths, and a lower one may exist. Moves between sites, of the spectators too, are taken to be faster than the step.", "known_errors": ["Against 15 barriers of small molecules on Ru, Rh, Ir and NiAl, derived from measurements (three are those of functionals that match molecular beams, one of them RPBE), the mean absolute error was 0.41 eV (46% of the mean size) in rev-vdW-DF2, 0.50 (55%) in r²SCAN+rVV10, 0.35 (39%) in optB88-vdW and 0.16 (18%) in RPBE. On average rev-vdW-DF2 put the 7 from the gas 0.56 eV (77%) too low, the 5 splittings on the surface 0.29 eV (31%) too low and the 3 recombinations 0.28 eV (22%) too high. In rev-vdW-DF2, 29 differences between them of over 0.2 eV (0.87 on average) were 58% off, and 86% had the right sign. So rev-vdW-DF2 missed our pass mark (0.2 eV and 25%, with differences under 50% off and 85% right in sign). RPBE met it. Trends between faces are barely tested. No measured case had a halogen, a precursor or a large ligand, or was on Mo or a silicide.", "That check is of clean faces. Among spectators only two values were checked, water's binding among O on Ru and CO's barrier to burning among O on Rh (with 0.44 of a layer, against the measured 0.5), and the mean absolute error was 0.18 eV (20% of the mean size) in rev-vdW-DF2, 0.33 (37%) in r²SCAN+rVV10, 0.18 (21%) in optB88-vdW and 0.27 (30%) in RPBE. These are too few for a pass.", "A lower arrangement may exist. A fragment that is no step's reactant has seldom had such a start.", "Of 161 random states and tops on covered faces, a search twice as long from another seed found one lower by over 0.1 eV for 29 (18%), by 1.12 eV at most, and only a higher one for 25. It found one for 1 of the 2 that had none.", "In 14 random cases with no spin in the narrower cells, VASP's r²SCAN+rVV10 gave the saddles' heights over their two ends within 0.008 eV of this program's on average (1.0% of their mean size), and 0.04 eV at worst."], "outcome": "The top is a saddle that was converged on DFT's forces, with a negative curvature along its mode. DFT relaxations from its two sides gave the structures before and after it. Those could stop at 0.05 eV/Å, so either may be a shelf and no true minimum.", "top_above_the_reactants_eV": {"covered": {"rev-vdW-DF2": 0.12, "r²SCAN+rVV10": 0.14, "optB88-vdW": 0.13, "RPBE": 0.18, "range": "0.06 eV, 42% of their mean size (0.02 eV without RPBE)"}, "clean": {"rev-vdW-DF2": 0.32, "r²SCAN+rVV10": 0.27, "optB88-vdW": 0.41, "RPBE": 0.51}}, "top_above_the_free_molecule_eV": {"covered": {"rev-vdW-DF2": -0.39, "r²SCAN+rVV10": -0.52, "optB88-vdW": -0.34, "RPBE": 0.73, "range": "1.25 eV, 253% of their mean size (0.18 eV without RPBE)", "signs": "differ, but only by RPBE's"}, "clean": {"rev-vdW-DF2": -0.08, "r²SCAN+rVV10": -0.15, "optB88-vdW": -0.08, "RPBE": 0.72}}, "top_above_the_products_eV": {"covered": {"rev-vdW-DF2": 1.13, "r²SCAN+rVV10": 1.28, "optB88-vdW": 1.2, "RPBE": 1.23, "range": "0.15 eV, 12% of their mean size (0.15 eV without RPBE)"}, "clean": {"rev-vdW-DF2": 1.65, "r²SCAN+rVV10": 1.78, "optB88-vdW": 1.71, "RPBE": 1.72}}, "reaction_energy_eV": {"covered": {"rev-vdW-DF2": -1.0, "r²SCAN+rVV10": -1.15, "optB88-vdW": -1.07, "RPBE": -1.04, "range": "0.15 eV, 14% of their mean size (0.15 eV without RPBE)", "signs": "agree"}, "clean": {"rev-vdW-DF2": -1.33, "r²SCAN+rVV10": -1.51, "optB88-vdW": -1.31, "RPBE": -1.21}}, "rise_of_the_top_from_the_clean_face_eV": {"rev-vdW-DF2": -0.31, "r²SCAN+rVV10": -0.37, "optB88-vdW": -0.26, "RPBE": 0.01, "range": "0.38 eV, 160% of their mean size (0.11 eV without RPBE)", "signs": "too near zero to tell"}, "entrance": "PET-MAD pressed the molecule through the layer onto the slab and lifted it off in several ways, and DFT relaxed only the highest point of the lowest one or two, with the height of its centre held and springs that keep its bonds from stretching far, which can raise it. A point whose layer then moved by over 0.8 Å is passed over, so the easiest way in may be lower. It lay 5.9 Å from the slab, and at -0.17 eV against the free molecule in rev-vdW-DF2. So no clear barrier over the gas was seen, but the potential may hide one further in. The layer moved by up to 0.3 Å in that relaxation, so a point further in may lie higher.", "rates": {"about": "By transition-state theory, at kT/h over the highest in free energy of the top and the two sides, with no tunnelling, diffusion or count of equivalent paths. Where two fragments meet, a constant is per site, and is to be multiplied by both coverages. The adsorbate's atoms vibrate harmonically on a rigid slab, with imaginary modes and those under 50 cm⁻¹ raised to that, which understates the entropy of what is loosely bound. They leave out the layer's own vibrations and the entropy of its arrangements.", "°C": [200, 300, 400], "forward": {"rev-vdW-DF2_zero_point_change_to_the_top_eV": -0.01, "rev-vdW-DF2_prefactor_over_the_top_at_300_°C_per_s": "1.4e+12", "log10_rate_constant_per_s": {"rev-vdW-DF2": [10.9, 11.1, 11.3], "r²SCAN+rVV10": [10.8, 11.0, 11.2], "optB88-vdW": [10.8, 11.0, 11.2], "RPBE": [10.3, 10.6, 10.8], "range": [0.6, 0.5, 0.5], "range_without_RPBE": [0.1, 0.1, 0.1]}}, "backward": {"rev-vdW-DF2_zero_point_change_to_the_top_eV": -0.03, "rev-vdW-DF2_prefactor_over_the_top_at_300_°C_per_s": "1.5e+12", "log10_rate_constant_per_s": {"rev-vdW-DF2": [0.5, 2.6, 4.0], "r²SCAN+rVV10": [-1.1, 1.2, 2.8], "optB88-vdW": [-0.3, 1.9, 3.4], "RPBE": [-0.5, 1.7, 3.3], "range": [1.6, 1.4, 1.2], "range_without_RPBE": [1.6, 1.4, 1.2]}}, "from_the_gas": {"about": "Of an ideal gas that is trapped at every collision, and then either leaves or takes this step, on 15 sites a nm². It assumes a free way to where the path begins, which may be a ready hole in the layer, so the real chance may be orders of magnitude lower.", "collisions_per_site_and_s_at_10_Pa": [8000.0, 7300.0, 6700.0], "log10_chance_per_collision_if_the_way_in_is_free": {"rev-vdW-DF2": [-0.6, -1.1, -1.5], "r²SCAN+rVV10": [-0.1, -0.3, -0.7], "optB88-vdW": [-1.0, -1.5, -1.9], "RPBE": [-12.4, -11.0, -9.9], "range": [12.3, 10.7, 9.2], "range_without_RPBE": [0.9, 1.2, 1.2]}}}, "in_rev-vdW-DF2": {"apart": {"SiH2Cl2*": "Si to 1 Ni and 2 Si; H to 1 Ni", "Cl*": "Cl to 1 Si", "SiH2Cl*": "Si to 1 Ni and 1 Si; H to 1 Ni"}, "along_the_path": {"before": {"eV_against_the_top_on_the_structures_mesh": -0.14, "parting_Cl1–Si2_Å": 2.12, "bonded": "Si to 1 Ni and 2 Si; H to 1 Ni"}, "top": {"eV_against_the_top_on_the_structures_mesh": 0.0, "parting_Cl1–Si2_Å": 2.37, "bonded": "Cl to 1 Si; Si to 1 Ni and 2 Si; H to 1 Ni"}, "after": {"eV_against_the_top_on_the_structures_mesh": -0.49, "parting_Cl1–Si2_Å": 3.31, "bonded": "Cl to 1 Si; Si to 1 Ni and 1 Si"}}, "at_the_top": {"bonds_to_the_slab_Å": {"Cl1–Si(s)": [2.52], "Si2–Si(s)": [2.34, 2.91], "Si2–Ni(s)": [2.44], "H3–Ni(s)": [1.57]}, "own_bonds_Å": {"Cl1–Si2": 2.37, "Si2–H3": 1.71, "Si2–H4": 1.54, "Si2–Cl5": 2.09}, "bader_charge_e": -0.39, "bader_charges_e": {"Cl1": -0.65, "Si2": 1.99, "H3": -0.42, "H4": -0.57, "Cl5": -0.74}, "work_function_eV": {"the_layer_alone": 3.85, "with_it": 4.12}, "wavenumbers_cm-1": "49i 55 93 104 128 183 230 288 478 574 623 817 1028 1615 1758", "to_the_nearest_spectators_Å": ["H3–H(l) 2.13", "Cl1–H(l) 2.92", "Cl1–O(l) 3.16"], "structure_Å": "Cl1 0.00 0.00 2.33; Si2 2.25 0.52 1.78; H3 2.33 -1.17 1.46; H4 1.68 1.94 1.61; Cl5 3.12 0.31 3.68; Si(s) 0.19 -0.06 -0.19; Ni(s) 2.27 -1.03 -0.11; Si(s) 3.75 0.87 0.02; H(l) 3.23 -2.58 2.77; H(l) -2.26 1.84 2.39; O(l) -2.29 -2.07 1.68"}}, "notes": ["SiH2Cl2* is bound differently on the clean face (no bond to the slab), so the two faces' values are of unlike states.", "Some of the clean face's values are from a cell of another width.", "On the clean face, the saddle's mode hardly changes the reacting Si–Cl distance, so it's mainly another motion, such as a turn, a slide or an approach to the slab.", "The two faces' tops are bound in unlike ways, so their difference includes a change of path.", "In RPBE the reactant lies above the free molecule at this structure, so barriers and rates from that state mean little there."], "run_times": ["a search for a fragment's layers with the learned potential PET-MAD (190 atoms): 1,984 s on 16 vCPUs (AMD EPYC).", "anneals by molecular dynamics, and relaxations with a learned potential, and not DFT (162 atoms): 159 s on one shared H100.", "relaxations with a learned potential, and not DFT (162 atoms): 2 s on one shared H100.", "rev-vdW-DF2 relaxation of a slab in our DFT code, 4 runs (162 atoms): 160 to 664 s each on 16 vCPUs (AMD EPYC).", "rev-vdW-DF2 single point on a slab in our DFT code, with a search for lower electronic states, 4 runs (162 to 167 atoms): 59 to 939 s each on 16 vCPUs (AMD EPYC).", "a search for a fragment's poses with the learned potential PET-MAD (125 atoms): 690 s on 16 vCPUs (AMD EPYC).", "a search for a step's saddles with the learned potential PET-MAD, 2 runs (125 to 167 atoms): 2,174 to 3,762 s each on 16 vCPUs (AMD EPYC, Intel Xeon).", "a search for a fragment's poses among spectators with the learned potential PET-MAD (167 atoms): 2,536 s on 16 vCPUs (Intel Xeon).", "rev-vdW-DF2 search for a saddle and its ends in our DFT code, with the learned potential PET-MAD choosing the steps (167 atoms): 1,560 s on 16 vCPUs (AMD EPYC).", "r²SCAN+rVV10 single point on a slab in our DFT code, with a search for lower electronic states, 2 runs (162 to 167 atoms): 350 to 449 s each on 16 vCPUs (AMD EPYC, Intel Xeon).", "optB88-vdW single point on a slab in our DFT code, with a search for lower electronic states, 2 runs (162 to 167 atoms): 77 to 134 s each on 16 vCPUs (AMD EPYC).", "RPBE single point on a slab in our DFT code, with a search for lower electronic states, 2 runs (162 to 167 atoms): 61 to 166 s each on 16 vCPUs (AMD EPYC, Intel Xeon).", "rev-vdW-DF2 force constants of an adsorbate by finite differences in our DFT code (167 atoms): 893 s on 16 vCPUs (AMD EPYC)."]}